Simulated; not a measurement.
{"material": "amorphous Hf₀.₇Ti₀.₃O₁.₄₅N₀.₃₆ on monolayer WSe₂", "family": "amorphous insulators on monolayer channels", "design": {"channel": "WSe2", "host": "Hf", "guest": "Ti", "share": 0.3, "nitrogen": 0.2}, "what": "one periodic stack of amorphous Hf₀.₇Ti₀.₃O₁.₄₅N₀.₃₆ and monolayer WSe₂, with two interfaces", "formula": "Hf30Ti13W12H8N16O66Se24", "method": "A stack is periodic, with one perfect trigonal prismatic sheet of 12 formula units between the two faces of a film of the insulator. The film was melted and quenched alone by the learned potential PET-MAD, with every mass set to 25 u, and four hydrogens on each face, which extra anions balance (two H₂O in an oxide). Restraints kept it within 21 Å, the anions apart, and each hydrogen on an anion near its face. That potential, with D3's dispersion, laid the sheet on the film and set the stack's height. Then r²SCAN+rVV10 relaxed its atoms for up to about eight steps at Γ, and r²SCAN at one other k-point lined up the sheet and the film's middle by the potentials at their atoms. The insulator's edges are medians over 6 cells of the glass alone, which PET-MAD quenched and r²SCAN relaxed. They are from PBE0 with 1/ε∞ of exact exchange, in one snapshot of PET-MAD's zero-point and 300 K vibrations. The sheet is cut from the 2H crystal, as r²SCAN+rVV10 relaxes that. Its edges are the free sheet's in HSE06, each moved as spin–orbit coupling moves r²SCAN's. The code is our DFT code, but for the crystal, the spin–orbit shifts and the glass's ε∞, which are VASP's.", "check_against_measurements": {"summary": "This method failed its check, against 20 barriers for holes by photoemission on MoS₂ and WS₂ of one or more layers. A change of insulator was 1.31 eV off (root mean square), where 0.5 was allowed and predicting no change gives 1.28. The values were 1.0 eV off, and the worst, one each of TiO₂ and ZnO, 2.5 eV. Three changes of channel on silica were 0.95 eV off, against 0.57. Six conduction edges by internal photoemission were from 0.4 eV too low to 1.4 eV too high. These figures are from before hydrogen was tethered to the anions in the melt. The channel's gap, which the barrier for electrons subtracts, is unchecked, as are the density, the permittivity and the bonds.", "properties": {}}, "caveats": ["The barriers rest on the dipoles of the film's faces, which the potential and the assumed amount of hydrogen set, and the standard errors leave that out. The potential feels no long-range field, and nothing keeps a film unpolarised. So a stack's barriers are for the film's middle, between faces whose own can differ by 2 eV. An insulator that is grown on a sheet may meet it quite differently, and its screening of the sheet's gap isn't included.", "A stack has a gap if r²SCAN gives it over 0.3 eV at its one k-point. The others are averaged in, and the mean is unsound if they are the majority.", "By our own rule, a cell is partly crystallised if its cations' strongest Bragg peak is over half a perfect crystal's. Glassy ones have 0.15 to 0.4 of it, and some lie between.", "The hybrid's gaps of these glasses can miss those of real films by about 2 eV either way. Silica's is 9.9 eV against a measured 8.9 (Afanas'ev and Stesmans, 2000).", "The quick quench leaves defects in some films, such as molecules of water, or silicon with under four anions."], "this_stack": {"electron_barrier_ev": 0.73, "hole_barrier_ev": 1.602, "r2scan_gap_at_one_k_point_ev": 1.911}, "mean_of_all_stacks": {"electron_barrier_ev": 0.679, "hole_barrier_ev": 1.654, "percent_with_a_gap": 100.0}, "partly_crystallised": false, "strongest_bragg_peak_of_the_cations": 0.273, "closest_pair_across_without_hydrogen": {"atoms": "Se–O", "angstrom": 3.15}, "hydrogens_on_no_anion": 0, "oxygens_with_two_or_more_hydrogens": 1, "quench_ps": 14.1, "structure_from_learned_potential": {"lattice_angstrom": [[11.424, 0.0, 0.0], [-5.712, 9.894, 0.0], [0.0, 0.0, 26.833]], "sites_fractional": [["W", 0.1695, 0.6584, 0.0657], ["Se", 0.8375, 0.3256, 0.004], ["Se", 0.8367, 0.3253, 0.1281], ["W", 0.3372, 0.9928, 0.0656], ["Se", 0.0031, 0.6587, 0.0038], ["Se", 0.0037, 0.6588, 0.1281], ["W", 0.1692, 0.1574, 0.0666], ["Se", 0.837, 0.8255, 0.0039], ["Se", 0.8366, 0.8254, 0.1281], ["W", 0.3371, 0.4929, 0.0662], ["Se", 0.0042, 0.1592, 0.0043], ["Se", 0.0031, 0.1588, 0.1282], ["W", 0.504, 0.8254, 0.0655], ["Se", 0.1705, 0.4922, 0.0043], ["Se", 0.1707, 0.4929, 0.1281], ["W", 0.5059, 0.3254, 0.0663], ["Se", 0.1697, 0.9921, 0.004], ["Se", 0.1704, 0.9915, 0.1281], ["W", 0.6708, 0.6585, 0.0658], ["Se", 0.3379, 0.3243, 0.0058], ["Se", 0.3374, 0.3257, 0.128], ["W", 0.8368, 0.992, 0.066], ["Se", 0.5035, 0.6581, 0.0039], ["Se", 0.5041, 0.659, 0.1275], ["W", 0.6704, 0.1587, 0.0659], ["Se", 0.337, 0.8254, 0.0036], ["Se", 0.3363, 0.8258, 0.1266], ["W", 0.837, 0.4921, 0.0661], ["Se", 0.5046, 0.159, 0.0038], ["Se", 0.5038, 0.158, 0.1281], ["W", 0.0034, 0.8252, 0.066], ["Se", 0.6709, 0.4916, 0.0038], ["Se", 0.671, 0.4926, 0.1282], ["W", 0.0036, 0.3257, 0.0662], ["Se", 0.6707, 0.9922, 0.0037], ["Se", 0.6696, 0.9915, 0.1278], ["Hf", 0.3793, 0.7253, 0.305], ["O", 0.2299, 0.3817, 0.5938], ["Ti", 0.8313, 0.0923, 0.5986], ["Hf", 0.7323, 0.2526, 0.6776], ["Hf", 0.8731, 0.4854, 0.7671], ["N", 0.7087, 0.0444, 0.4573], ["O", 0.4493, 0.4929, 0.6671], ["O", 0.5064, 0.5305, 0.4779], ["O", 0.0211, 0.3578, 0.3852], ["O", 0.4202, 0.6579, 0.846], ["N", 0.5375, 0.7478, 0.3523], ["O", 0.487, 0.9679, 0.5098], ["Hf", 0.904, 0.9909, 0.718], ["O", 0.2841, 0.317, 0.4932], ["O", 0.0766, 0.5099, 0.6035], ["O", 0.4942, 0.067, 0.4133], ["N", 0.1381, 0.3943, 0.6963], ["Ti", 0.0761, 0.0422, 0.4068], ["Ti", 0.0922, 0.5119, 0.6729], ["O", 0.2691, 0.9201, 0.7088], ["O", 0.6685, 0.4421, 0.3539], ["Hf", 0.6057, 0.1504, 0.4743], ["N", 0.1981, 0.3192, 0.8088], ["O", 0.844, 0.0487, 0.6609], ["O", 0.4803, 0.7674, 0.453], ["O", 0.9459, 0.5923, 0.3492], ["Ti", 0.8072, 0.6194, 0.3659], ["O", 0.3684, 0.2728, 0.7265], ["O", 0.7939, 0.5536, 0.6048], ["Ti", 0.644, 0.7931, 0.6031], ["Hf", 0.7685, 0.3851, 0.5688], ["Hf", 0.461, 0.8244, 0.8099], ["Hf", 0.5294, 0.0391, 0.584], ["O", 0.6648, 0.6501, 0.4096], ["N", 0.0499, 0.9475, 0.4631], ["Ti", 0.613, 0.4844, 0.6374], ["O", 0.26, 0.5899, 0.4097], ["O", 0.7221, 0.4799, 0.8128], ["O", 0.0482, 0.586, 0.4458], ["O", 0.0817, 0.9505, 0.5776], ["O", 0.7657, 0.8544, 0.4896], ["O", 0.116, 0.9451, 0.3614], ["O", 0.5789, 0.6865, 0.5496], ["O", 0.7657, 0.9283, 0.2609], ["Hf", 0.1686, 0.8564, 0.7728], ["O", 0.5075, 0.4402, 0.5806], ["Ti", 0.4879, 0.6124, 0.41], ["N", 0.3611, 0.4278, 0.3985], ["O", 0.6582, 0.5008, 0.7077], ["Ti", 0.6096, 0.2826, 0.3825], ["N", 0.6803, 0.2732, 0.7518], ["Hf", 0.9636, 0.9669, 0.5274], ["O", 0.2504, 0.3883, 0.9027], ["O", 0.4488, 0.7329, 0.7427], ["O", 0.5976, 0.2148, 0.5447], ["Hf", 0.4296, 0.8701, 0.689], ["O", 0.9833, 0.419, 0.7945], ["N", 0.6583, 0.961, 0.5705], ["O", 0.7026, 0.0326, 0.3551], ["O", 0.2492, 0.6821, 0.6702], ["O", 0.5326, 0.7842, 0.6542], ["Hf", 0.2689, 0.3211, 0.6693], ["Hf", 0.0585, 0.3592, 0.5582], ["O", 0.9759, 0.1495, 0.5514], ["O", 0.907, 0.0114, 0.3729], ["O", 0.1924, 0.5776, 0.307], ["O", 0.3473, 0.6774, 0.5501], ["Hf", 0.5316, 0.9115, 0.3925], ["Hf", 0.0503, 0.7702, 0.4728], ["O", 0.9111, 0.4448, 0.6952], ["Hf", 0.1908, 0.9679, 0.6431], ["O", 0.2738, 0.1497, 0.4146], ["Hf", 0.9051, 0.7614, 0.6125], ["O", 0.513, 0.5329, 0.7749], ["Ti", 0.246, 0.1969, 0.7827], ["O", 0.8343, 0.893, 0.5893], ["O", 0.811, 0.7411, 0.3237], ["O", 0.4557, 0.1683, 0.3379], ["O", 0.9967, 0.8995, 0.6749], ["O", 0.8715, 0.6581, 0.4345], ["O", 0.4138, 0.2892, 0.8194], ["O", 0.1574, 0.0121, 0.7974], ["O", 0.1016, 0.1555, 0.7285], ["O", 0.5902, 0.0597, 0.6581], ["O", 0.746, 0.817, 0.7381], ["Hf", 0.2988, 0.9815, 0.3803], ["O", 0.8992, 0.7475, 0.5299], ["Hf", 0.0452, 0.2974, 0.7632], ["O", 0.639, 0.3232, 0.6361], ["Hf", 0.7172, 0.6441, 0.4851], ["Hf", 0.3981, 0.4764, 0.8375], ["Ti", 0.6852, 0.1091, 0.7811], ["O", 0.0708, 0.7475, 0.6248], ["O", 0.6218, 0.9981, 0.8358], ["N", 0.1829, 0.4726, 0.501], ["Hf", 0.1788, 0.3819, 0.4358], ["N", 0.8481, 0.1282, 0.7572], ["Hf", 0.7496, 0.8742, 0.3304], ["N", 0.7514, 0.4772, 0.5026], ["Hf", 0.2649, 0.6779, 0.48], ["Hf", 0.5722, 0.6623, 0.7152], ["N", 0.3716, 0.8693, 0.3452], ["Hf", 0.3862, 0.4957, 0.5444], ["Hf", 0.0882, 0.5505, 0.3679], ["O", 0.1522, 0.7305, 0.5259], ["O", 0.6996, 0.6876, 0.6436], ["O", 0.0327, 0.1822, 0.4392], ["O", 0.2599, 0.1611, 0.6382], ["Ti", 0.8625, 0.4504, 0.4621], ["N", 0.7608, 0.2879, 0.4175], ["Ti", 0.3911, 0.3199, 0.4437], ["O", 0.9008, 0.368, 0.5149], ["O", 0.545, 0.5076, 0.8865], ["N", 0.4519, 0.7818, 0.2357], ["N", 0.3467, 0.9218, 0.6141], ["Hf", 0.8574, 0.1556, 0.404], ["O", 0.5304, 0.9785, 0.7495], ["O", 0.9998, 0.6827, 0.7651], ["N", 0.8388, 0.2589, 0.6059], ["Ti", 0.6258, 0.895, 0.5007], ["O", 0.5419, 0.2947, 0.4432], ["O", 0.2922, 0.8281, 0.8137], ["O", 0.2349, 0.8417, 0.4371], ["Hf", 0.2233, 0.7232, 0.5949], ["Hf", 0.5535, 0.367, 0.7629], ["H", 0.8017, 0.8985, 0.2346], ["H", 0.394, 0.7641, 0.2049], ["H", 0.55, 0.8474, 0.2273], ["H", 0.4341, 0.2187, 0.3145], ["H", 0.5794, 0.5914, 0.9044], ["H", 0.7033, 0.5254, 0.8395], ["H", 0.1771, 0.3154, 0.8838], ["H", 0.2748, 0.3512, 0.9308]]}, "structure_after_r2scan": {"lattice_angstrom": [[11.424, 0.0, 0.0], [-5.712, 9.894, 0.0], [0.0, 0.0, 26.833]], "sites_fractional": [["W", 0.1482, 0.6332, 0.0637], ["Se", 0.8165, 0.3009, 0.0019], ["Se", 0.8159, 0.3005, 0.1262], ["W", 0.3162, 0.9688, 0.0636], ["Se", 0.9821, 0.6338, 0.0015], ["Se", 0.9829, 0.6342, 0.1263], ["W", 0.1479, 0.1325, 0.0645], ["Se", 0.8157, 0.8004, 0.0018], ["Se", 0.8159, 0.8008, 0.126], ["W", 0.316, 0.4684, 0.0642], ["Se", 0.983, 0.1345, 0.0017], ["Se", 0.982, 0.1337, 0.1266], ["W", 0.4833, 0.8006, 0.0636], ["Se", 0.1488, 0.4674, 0.0019], ["Se", 0.1495, 0.4681, 0.1265], ["W", 0.4851, 0.3007, 0.0645], ["Se", 0.1489, 0.9675, 0.0016], ["Se", 0.1493, 0.9669, 0.1264], ["W", 0.6487, 0.6332, 0.064], ["Se", 0.3171, 0.2994, 0.0037], ["Se", 0.3164, 0.3008, 0.1262], ["W", 0.816, 0.9679, 0.0638], ["Se", 0.4824, 0.6336, 0.0014], ["Se", 0.4829, 0.6343, 0.1262], ["W", 0.6492, 0.1335, 0.0639], ["Se", 0.3159, 0.8009, 0.0015], ["Se", 0.3148, 0.8009, 0.1248], ["W", 0.8162, 0.4678, 0.0642], ["Se", 0.4837, 0.1347, 0.0015], ["Se", 0.4831, 0.1333, 0.1265], ["W", 0.9831, 0.8006, 0.0639], ["Se", 0.65, 0.467, 0.0018], ["Se", 0.6502, 0.468, 0.1267], ["W", 0.9832, 0.3009, 0.0643], ["Se", 0.6496, 0.9675, 0.0013], ["Se", 0.6494, 0.9672, 0.126], ["Hf", 0.3822, 0.7326, 0.3029], ["O", 0.2385, 0.3899, 0.5941], ["Ti", 0.8343, 0.0992, 0.6009], ["Hf", 0.7347, 0.2621, 0.6773], ["Hf", 0.8787, 0.4909, 0.768], ["N", 0.7125, 0.0493, 0.4588], ["O", 0.4552, 0.4991, 0.6683], ["O", 0.5189, 0.5375, 0.4762], ["O", 0.0251, 0.3623, 0.3868], ["O", 0.4313, 0.6694, 0.8459], ["N", 0.531, 0.7483, 0.3521], ["O", 0.4931, 0.975, 0.5111], ["Hf", 0.9116, 0.9975, 0.7197], ["O", 0.2935, 0.323, 0.4934], ["O", 0.0806, 0.5165, 0.6046], ["O", 0.4939, 0.0664, 0.4145], ["N", 0.1421, 0.4029, 0.696], ["Ti", 0.0818, 0.0454, 0.4097], ["Ti", 0.0966, 0.5219, 0.6742], ["O", 0.2778, 0.9295, 0.71], ["O", 0.6699, 0.4514, 0.3578], ["Hf", 0.6089, 0.1559, 0.4741], ["N", 0.2074, 0.3312, 0.8081], ["O", 0.8509, 0.058, 0.6634], ["O", 0.4847, 0.773, 0.4536], ["O", 0.9486, 0.5885, 0.35], ["Ti", 0.8173, 0.6265, 0.3653], ["O", 0.3749, 0.2795, 0.7269], ["O", 0.7994, 0.5613, 0.6036], ["Ti", 0.648, 0.7998, 0.6037], ["Hf", 0.7725, 0.3939, 0.5671], ["Hf", 0.4682, 0.8355, 0.8104], ["Hf", 0.5335, 0.0496, 0.5846], ["O", 0.6737, 0.6772, 0.4066], ["N", 0.0688, 0.9632, 0.4681], ["Ti", 0.6192, 0.4926, 0.6382], ["O", 0.2653, 0.5925, 0.4113], ["O", 0.7278, 0.487, 0.8128], ["O", 0.0518, 0.5936, 0.4449], ["O", 0.0843, 0.957, 0.5798], ["O", 0.7722, 0.8642, 0.4909], ["O", 0.1143, 0.9386, 0.3668], ["O", 0.5806, 0.6956, 0.5494], ["O", 0.7628, 0.9226, 0.2689], ["Hf", 0.1732, 0.8642, 0.7726], ["O", 0.5127, 0.4471, 0.5805], ["Ti", 0.4874, 0.6187, 0.4091], ["N", 0.367, 0.4339, 0.398], ["O", 0.6646, 0.502, 0.7068], ["Ti", 0.6168, 0.2886, 0.3819], ["N", 0.6863, 0.2785, 0.7524], ["Hf", 0.9694, 0.9775, 0.529], ["O", 0.2616, 0.4015, 0.9023], ["O", 0.4511, 0.7397, 0.7433], ["O", 0.6022, 0.2241, 0.5437], ["Hf", 0.4361, 0.8795, 0.6899], ["O", 0.9879, 0.4239, 0.7959], ["N", 0.6612, 0.9678, 0.5722], ["O", 0.7053, 0.0283, 0.3574], ["O", 0.255, 0.6907, 0.6705], ["O", 0.5384, 0.7921, 0.6552], ["Hf", 0.2737, 0.327, 0.6702], ["Hf", 0.0662, 0.3662, 0.5605], ["O", 0.9807, 0.1575, 0.5548], ["O", 0.9077, 0.0061, 0.3779], ["O", 0.1976, 0.5809, 0.3064], ["O", 0.3502, 0.6849, 0.5501], ["Hf", 0.5317, 0.9132, 0.3928], ["Hf", 0.0563, 0.7791, 0.4733], ["O", 0.9133, 0.4506, 0.696], ["Hf", 0.1964, 0.975, 0.6438], ["O", 0.279, 0.1596, 0.4128], ["Hf", 0.9109, 0.769, 0.6129], ["O", 0.5198, 0.5401, 0.7741], ["Ti", 0.2528, 0.2055, 0.783], ["O", 0.8381, 0.9002, 0.591], ["O", 0.82, 0.7405, 0.3202], ["O", 0.464, 0.1704, 0.3377], ["O", 0.003, 0.9057, 0.6768], ["O", 0.8832, 0.6883, 0.4312], ["O", 0.4191, 0.2962, 0.8196], ["O", 0.1579, 0.0183, 0.7962], ["O", 0.1105, 0.1685, 0.7274], ["O", 0.5946, 0.0671, 0.6584], ["O", 0.7496, 0.8239, 0.7377], ["Hf", 0.3028, 0.9842, 0.3812], ["O", 0.905, 0.7581, 0.5297], ["Hf", 0.0522, 0.3062, 0.7637], ["O", 0.6421, 0.3289, 0.6341], ["Hf", 0.729, 0.6602, 0.4819], ["Hf", 0.408, 0.4884, 0.8371], ["Ti", 0.6965, 0.1176, 0.7832], ["O", 0.0757, 0.7546, 0.6255], ["O", 0.6255, 0.0084, 0.8378], ["N", 0.1876, 0.4756, 0.5015], ["Hf", 0.1825, 0.3839, 0.4367], ["N", 0.8589, 0.1314, 0.7616], ["Hf", 0.7491, 0.8619, 0.3375], ["N", 0.7688, 0.4907, 0.4983], ["Hf", 0.2679, 0.6832, 0.4811], ["Hf", 0.5743, 0.6715, 0.7151], ["N", 0.371, 0.8712, 0.3455], ["Hf", 0.3945, 0.5008, 0.5437], ["Hf", 0.0968, 0.5547, 0.3678], ["O", 0.1522, 0.7323, 0.5266], ["O", 0.7035, 0.6931, 0.6439], ["O", 0.0347, 0.1856, 0.4419], ["O", 0.2658, 0.1685, 0.6385], ["Ti", 0.8756, 0.4488, 0.4618], ["N", 0.7633, 0.2879, 0.4166], ["Ti", 0.3999, 0.3281, 0.4433], ["O", 0.9046, 0.3671, 0.5156], ["O", 0.5565, 0.5143, 0.8845], ["N", 0.4631, 0.8047, 0.2355], ["N", 0.3513, 0.9292, 0.6145], ["Hf", 0.8597, 0.1544, 0.4052], ["O", 0.5457, 0.9864, 0.7496], ["O", 0.0097, 0.6868, 0.7644], ["N", 0.8406, 0.2661, 0.6068], ["Ti", 0.6279, 0.9015, 0.5025], ["O", 0.5458, 0.2958, 0.4432], ["O", 0.3001, 0.8405, 0.813], ["O", 0.2436, 0.8466, 0.4391], ["Hf", 0.2274, 0.7302, 0.5953], ["Hf", 0.5589, 0.3725, 0.7633], ["H", 0.7948, 0.8896, 0.2423], ["H", 0.4165, 0.7939, 0.2024], ["H", 0.5628, 0.8741, 0.2319], ["H", 0.4435, 0.216, 0.3119], ["H", 0.5927, 0.5964, 0.9037], ["H", 0.704, 0.523, 0.8416], ["H", 0.1844, 0.3359, 0.8828], ["H", 0.2828, 0.3523, 0.927]]}, "definitions": "The barrier for holes is the channel's valence edge less the insulator's, and that for electrons is the insulator's conduction edge less the channel's. By our own rule, the glass's valence edge passes over one filled level for every 20 anions, which in oxides usually puts it 0.2 to 0.7 eV under the highest, and with nitrogen can put it further. Its conduction edge passes over up to as many empty levels that are spread over fewer than ten atoms.", "run_times": ["r²SCAN and HSE06 on the channel in our DFT code, 2 runs (3 to 12 atoms): 24 to 45 s each on 16 vCPUs (AMD EPYC, Intel Xeon).", "melt, quench and vibrations of the glass with PET-MAD, 6 runs (104 atoms): 2,166 to 2,610 s each on 4 vCPUs (AMD EPYC).", "r²SCAN relaxation of the glass in our DFT code, 6 runs (104 atoms): 320 to 1,186 s each on 16 vCPUs (AMD EPYC, Intel Xeon).", "levels of the glass in our DFT code, once with HSE06 and twice with dielectric-dependent PBE0, 6 runs (104 atoms): 427 to 773 s each on 16 vCPUs (AMD EPYC, Intel Xeon).", "melt and quench of the film with PET-MAD, 16 runs (133 atoms): 2,144 to 3,457 s each on 4 vCPUs (AMD EPYC).", "relaxation of the sheet on the film with PET-MAD and D3, 16 runs (169 atoms): 366 to 717 s each on 4 vCPUs (AMD EPYC).", "r²SCAN+rVV10 relaxation of the stack in our DFT code, 16 runs (169 atoms): 132 to 255 s each on 16 vCPUs (AMD EPYC, Intel Xeon)."]}